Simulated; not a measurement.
{"formula": "NaH3Se2O6", "space_group": "P2_1/c", "property": "the gap and the moments in a hybrid functional", "method": {"name": "a hybrid functional, starting from the crystal as relaxed in r²SCAN", "program": "dft", "settings": {"hybrid": "B3LYP"}, "run_in": "B3LYP", "as_run": ["The DFT code calculated the crystal as relaxed in r²SCAN, with no atom moved, in B3LYP, which has 20% exact exchange at every range, with parameters fitted to molecules."], "in_general": "Bands and any moments are made self-consistent in the hybrid from the ground state's magnetic order, with atoms held and without spin–orbit coupling. The less a crystal screens, the more exact exchange it needs. In our tests against 125 nonmagnetic solids' measured gaps, HSE06 was mostly nearer where PBE0 gave under 5 eV, which averaged 0.5 too wide. PBE0 was nearer above. Beyond 6.5 eV both fell short. The DFT code gives the levels and the moments, and our own scripts find the band edges among them.", "caveats": ["In the real crystal, each H lies in one of two places at random. Here a third of them lie midway between those places, and the rest in one of them."]}, "notes": ["The DFT code calculated the crystal as relaxed in r²SCAN, with no atom moved, in B3LYP, which has 20% exact exchange at every range, with parameters fitted to molecules."], "values": {"band_gap_by_B3LYP_in_eV": 6.15}, "structure": {"cell": {"a": 5.804, "b": 4.853, "c": 11.564, "beta": 118.19}, "sites": [["Na", "2a", 0, 0, 0], ["H", "2b", 0.5, 0, 0], ["H", "4e", 0.2774, 0.0424, 0.6653], ["Se", "4e", 0.3274, 0.6195, 0.832], ["O", "4e", 0.1463, 0.7089, 0.1936], ["O", "4e", 0.332, 0.6741, 0.4531], ["O", "4e", 0.3519, 0.2099, 0.6415]], "relaxed_in": "r²SCAN", "starting_structure": "a calculated one from the Materials Cloud three-dimensional crystals database, as copied in the data set Massive Atomic Diversity"}, "notes_on_the_results": {"notes": ["Band gap (B3LYP): 6.15 eV, indirect, from the zone-boundary point k = (0, 0.5, 0.5) to a point near k = (0.5, 0.2, 0). The least direct gap is 6.30 eV, at a point near k = (0.5, 0.24, 0). r²SCAN's own gap is 4.75 eV, and its least direct gap is 4.90 eV. Here k is in the reciprocal axes of the conventional cell."]}, "run_times": {"this_calculation": ["B3LYP single point with band energies (24 atoms, 16 k-points, bands at 6 k-points): 15 s on 16 vCPUs (AMD EPYC)."]}}